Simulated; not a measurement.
{"material": "amorphous Si₅₁N₄₉ at 2.488 g/cm³", "family": "covalent amorphous films", "design": {"base": "Si", "second": "N", "second_percent": 49, "third": null, "third_percent": 0, "fourth": null, "fourth_percent": 0, "packing": 86}, "nominal_atomic_percent": {"N": 49.0, "Si": 51.0}, "method": "One cell of this glass, which learned potentials quenched from the melt and DFT then relaxed. One cell's values scatter about the glass's. Springs hindered gas molecules from forming while it was hot, and where there is Si they also hinder any O from bonding to C or H. The density is an input. So fast a quench leaves far more dangling bonds than a real film has, and the composition may really crystallise or unmix. VASP then calculated the cells in r²SCAN+rVV10 at one k-point, without spin. A cell counts as relaxed if no force is over 0.15 eV/Å. A learned potential proposes how the ions follow a strain or a field, and directions in which it slides are pinned. That can leave one cell's modulus a fifth too high. The moduli are Voigt's averages, an upper bound. Neighbours are counted within 0.4 Å of the sum of their covalent radii but not across four-membered rings, and their means are over the atoms other than hydrogen. The mean bond length averages each kind of bond's median, and leaves out bonds to hydrogen. The formation energy is from the elements' crystals and molecules, whose runs had their own cutoff and k-meshes, with no correction. The electrons' responses are plain r²SCAN's. The spectrum is of independent electrons on a finer mesh, with the empty bands raised by HSE06's shift. The index is at 633 nm, from ε∞ in a finite field, with that spectrum's dispersion. A defect's absorption can pull a cell's index below √ε∞.", "check_against_measurements": {"summary": "Against measurements on deposited films, at their measured densities, this method's mean error, and its root-mean-square error in a change, were: Young's modulus 15% high and 31% (9 cases, and 4 with no value); index 31% high and 76% (10 cases, and 7 with no value); dielectric constant κ 4% low and 23% (13 cases, and 1 with no value). Over amorphous materials of all sorts, they were 1% high and 2% for 50 bond lengths, and 1% high and 13% for 53 coordination numbers. The index did no better than predicting no change. No formation energy or thermal conductivity was compared.", "properties": {"Young's modulus": {"bar": "missed, with an error in a change of 31%, against a bar of 22% and 143% for predicting no change", "least_change_taken_as_resolved": "37%"}, "dielectric constant κ": {"bar": "missed, with an error in a change of 23%, against a bar of 15% and 40% for predicting no change", "least_change_taken_as_resolved": "27%"}, "mean bond length": {"bar": "missed, with an error in a change of 2.7% among films, against a bar of 2% and 22% for predicting no change", "least_change_taken_as_resolved": "4%"}, "mean coordination number": {"bar": "missed, with an error in a change of 13% (15% among films), against a bar of 10% and 69% for predicting no change", "least_change_taken_as_resolved": "17%"}}, "failed": {"refractive index": "an error in a change of 76%, against a bar of 3.5% and 18% for predicting no change"}}, "atoms_in_the_cell": {"N": 50, "Si": 52}, "density_g_per_cm3": 2.488, "youngs_modulus_gpa": 179.453, "mean_coordination": 3.49, "mean_bond_length_angstrom": 1.864, "formation_energy_ev_per_atom": -0.753, "pressure_gpa": -6.144, "static_dielectric_constant": 10.251, "refractive_index": 2.35, "bulk_modulus_gpa": 104.693, "shear_modulus_gpa": 73.89, "electronic_dielectric_constant": 5.854, "hse06_gap_between_levels_at_gamma_ev": 1.044, "failures": [], "structure_from_the_learned_potential": {"cubic_cell_side_angstrom": 11.298, "positions_angstrom": {"N": [[10.787, 0.6, 8.01], [4.205, 8.664, 9.808], [1.835, 3.012, 3.94], [1.44, 7.668, 10.117], [5.098, 7.38, 7.565], [5.687, 7.473, 0.747], [5.553, 10.413, 0.536], [1.808, 5.365, 8.369], [0.007, 3.268, 9.38], [9.565, 11.262, 1.489], [1.574, 10.429, 9.267], [5.861, 2.15, 8.919], [1.953, 10.193, 5.29], [1.485, 8.919, 2.694], [10.836, 8.721, 5.525], [7.716, 3.748, 3.876], [2.046, 8.012, 7.408], [6.961, 1.452, 2.149], [6.251, 4.717, 8.047], [2.733, 0.916, 7.293], [3.824, 10.032, 7.384], [4.291, 9.393, 2.659], [7.437, 1.0, 11.056], [10.007, 4.878, 0.071], [8.645, 8.977, 11.279], [6.604, 2.412, 5.988], [8.425, 6.738, 1.31], [2.757, 9.861, 0.392], [7.031, 4.484, 1.213], [1.697, 4.943, 10.981], [10.006, 4.949, 2.814], [7.123, 6.394, 9.951], [4.255, 0.548, 4.839], [3.011, 7.217, 0.929], [9.18, 2.703, 1.237], [8.712, 1.453, 8.8], [7.174, 9.03, 2.552], [4.224, 5.87, 9.904], [5.086, 2.854, 3.346], [3.988, 0.291, 9.798], [0.048, 9.552, 0.328], [1.444, 3.205, 6.789], [7.908, 3.627, 10.059], [9.056, 5.309, 8.068], [0.517, 3.194, 1.356], [9.93, 8.551, 2.624], [4.317, 3.003, 6.485], [0.185, 6.87, 1.227], [3.287, 3.1, 9.152], [4.785, 1.97, 0.41]], "Si": [[8.422, 1.201, 1.206], [8.852, 5.03, 4.091], [6.915, 6.192, 0.641], [8.11, 9.323, 7.954], [10.573, 11.294, 3.112], [5.792, 3.112, 7.415], [6.684, 3.19, 2.607], [0.244, 10.39, 8.149], [1.041, 9.156, 6.374], [1.58, 10.467, 3.561], [3.762, 8.453, 8.021], [7.463, 9.008, 4.349], [1.442, 9.399, 10.626], [4.195, 10.18, 10.771], [9.824, 10.317, 11.26], [8.508, 8.425, 1.632], [6.488, 8.133, 6.623], [10.021, 5.969, 1.403], [10.213, 2.207, 8.366], [6.048, 0.787, 0.753], [5.497, 6.128, 8.706], [7.407, 2.017, 9.69], [4.081, 2.036, 2.061], [0.1, 8.515, 1.75], [10.159, 1.938, 4.354], [2.833, 4.756, 9.631], [7.701, 4.945, 9.012], [9.842, 9.403, 4.201], [3.273, 11.069, 6.067], [3.799, 11.174, 3.187], [5.031, 2.19, 5.043], [8.505, 3.945, 0.311], [0.81, 2.902, 5.221], [4.253, 7.294, 10.979], [9.696, 4.134, 6.903], [10.056, 6.762, 8.45], [1.95, 3.01, 2.3], [8.437, 7.938, 9.831], [2.934, 2.599, 7.408], [10.368, 3.258, 2.392], [1.165, 6.989, 8.541], [7.997, 6.887, 5.238], [2.92, 8.788, 1.76], [2.993, 11.089, 8.53], [0.215, 3.962, 11.017], [4.438, 1.961, 9.951], [8.149, 2.869, 5.348], [0.579, 4.209, 7.905], [1.543, 6.6, 0.198], [9.571, 8.0, 6.543], [5.713, 9.066, 1.683], [9.376, 11.142, 8.935]]}}, "structure_relaxed_by_dft": {"cubic_cell_side_angstrom": 11.298, "positions_angstrom": {"N": [[10.838, 0.622, 8.077], [4.217, 8.664, 9.796], [1.795, 3.118, 3.908], [1.463, 7.667, 10.133], [5.094, 7.365, 7.57], [5.687, 7.482, 0.748], [5.562, 10.417, 0.538], [1.869, 5.381, 8.379], [11.284, 3.323, 9.349], [9.591, 11.271, 1.503], [1.604, 10.411, 9.263], [5.861, 2.134, 8.926], [1.946, 10.192, 5.246], [1.484, 8.923, 2.681], [10.809, 8.738, 5.51], [7.744, 3.724, 3.956], [2.041, 8.022, 7.404], [6.966, 1.457, 2.166], [6.219, 4.687, 8.058], [2.715, 0.924, 7.282], [3.822, 10.038, 7.356], [4.299, 9.418, 2.663], [7.449, 1.014, 11.067], [9.998, 4.868, 0.099], [8.683, 8.962, 11.264], [6.511, 2.324, 5.982], [8.425, 6.734, 1.309], [2.783, 9.847, 0.39], [7.034, 4.484, 1.244], [1.696, 4.945, 10.989], [10.006, 4.946, 2.851], [7.117, 6.367, 9.957], [4.208, 0.557, 4.808], [3.017, 7.219, 0.941], [9.175, 2.707, 1.27], [8.727, 1.483, 8.775], [7.194, 9.035, 2.543], [4.228, 5.865, 9.927], [5.087, 2.858, 3.34], [3.989, 0.286, 9.789], [0.068, 9.568, 0.317], [1.406, 3.252, 6.77], [7.891, 3.621, 10.078], [9.005, 5.273, 8.006], [0.513, 3.181, 1.326], [9.938, 8.559, 2.597], [4.269, 3.008, 6.486], [0.18, 6.866, 1.23], [3.278, 3.092, 9.158], [4.786, 1.967, 0.419]], "Si": [[8.431, 1.205, 1.225], [8.973, 4.953, 4.264], [6.917, 6.194, 0.646], [8.128, 9.339, 7.954], [10.555, 0.012, 3.101], [5.749, 3.08, 7.416], [6.717, 3.204, 2.657], [0.243, 10.372, 8.164], [1.01, 9.212, 6.374], [1.553, 10.477, 3.53], [3.746, 8.457, 8.006], [7.508, 9.011, 4.338], [1.459, 9.397, 10.617], [4.208, 10.181, 10.762], [9.839, 10.326, 11.243], [8.521, 8.415, 1.611], [6.503, 8.106, 6.677], [10.011, 5.962, 1.436], [10.251, 2.227, 8.334], [6.064, 0.79, 0.764], [5.487, 6.102, 8.72], [7.426, 2.009, 9.678], [4.073, 2.056, 2.059], [0.102, 8.517, 1.733], [10.161, 1.938, 4.38], [2.838, 4.754, 9.641], [7.69, 4.918, 9.006], [9.845, 9.398, 4.166], [3.244, 11.071, 6.051], [3.78, 11.169, 3.166], [4.982, 2.183, 5.041], [8.498, 3.939, 0.323], [0.825, 2.826, 5.214], [4.253, 7.299, 10.975], [9.656, 4.116, 6.789], [10.092, 6.658, 8.371], [1.925, 3.011, 2.283], [8.496, 7.909, 9.802], [2.88, 2.619, 7.411], [10.379, 3.267, 2.404], [1.19, 6.991, 8.546], [8.008, 6.896, 5.243], [2.928, 8.786, 1.765], [2.993, 11.091, 8.513], [0.194, 3.979, 10.984], [4.437, 1.952, 9.947], [8.077, 2.81, 5.45], [0.54, 4.347, 7.86], [1.546, 6.594, 0.212], [9.569, 8.004, 6.569], [5.729, 9.072, 1.686], [9.432, 11.168, 8.946]]}}, "run_times": ["melt and quenches on learned NEPs in LAMMPS, and an anneal on PET-MAD-S 1.6, 6 runs (98 to 102 atoms): 2,853 to 3,122 s each on 4 vCPUs (Intel Xeon).", "r²SCAN+rVV10 relaxation in VASP, 6 runs (98 to 102 atoms): 451 to 1,208 s each on 16 vCPUs (AMD EPYC, Intel Xeon).", "r²SCAN response to a field in VASP, 4 runs (98 to 102 atoms): 1,047 to 1,929 s each on 16 vCPUs (AMD EPYC, Intel Xeon).", "r²SCAN response to a field in VASP (again, by damped steps, as the Born charges had missed their sum rule), 4 runs (98 to 102 atoms): 3,651 to 7,440 s each on 16 vCPUs (AMD EPYC, Intel Xeon).", "r²SCAN+rVV10 force constants in VASP, 4 runs (98 to 102 atoms): 629 to 1,520 s each on 16 vCPUs (AMD EPYC).", "r²SCAN+rVV10 elastic constants in VASP, 6 runs (98 to 102 atoms): 781 to 1,291 s each on 16 vCPUs (AMD EPYC, Intel Xeon).", "HSE06 levels in VASP, 4 runs (98 to 102 atoms): 107 to 195 s each on 16 vCPUs (AMD EPYC).", "r²SCAN optical spectrum in VASP, 4 runs (98 to 102 atoms): 475 to 552 s each on 16 vCPUs (AMD EPYC)."]}